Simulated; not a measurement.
{"material": "amorphous SiO₂/largely crystalline HfO₂ with an oxide layer of 75% La and 25% Tl", "family": "dipole layers between amorphous silica and largely crystalline hafnia", "design": {"dopant": "Tl", "codopant": "La", "share": 75}, "added_cations_1e14_per_cm2": {"La": 5.44, "Tl": 1.81}, "method": "Learned potentials made this structure. NEP89 quenched the two films, and PET-MAD relaxed them, and then, with every mass set to 25 u, melted the middle of the stack at 5000 K, held it at 3200 K for 4.5 ps, cooled it to 1400 K in 9 ps and then to 100 K, and relaxed it. r²SCAN at 500 eV (PAW, Γ point, dipole correction) then relaxed it for up to 12 steps, towards 0.12 eV/Å. Atoms tagged 0 stayed where the potentials put them, and those tagged 2 moved as one body. The undoped stacks' and crystalline oxides' values were calculated beforehand in the DFT code, with the same PAW files. A threshold shift is the vacuum step of a blank, which is the same stack with a layer of HfO₂, less this stack's.", "check_against_measurements": "This method missed its check: for six elements, differences between mean shifts were 0.32 V off, where 0.25 was allowed and predicting no change gives 0.44. That supports a large change's direction, and not its size. The other quantities are unchecked. No measured shift was compared for Tl.", "limits": "There is no silicon channel, gate metal or fixed charge, and the layer was put at the interface by hand. The potentials have no explicit long-range electrostatics. PET-MAD's energies favour large dipoles more than r²SCAN's do, so it probably exaggerates differences between layers. The slab's free faces can set its gap. The melt's height is fixed by an assumed volume for each oxide, which the added thickness mostly repeats.", "note": "This is one small glass. Its step scatters from glass to glass by 0.6 to 1.2 V, depending on the layer, so only the mean of many is a prediction. A state's shares are as the DFT code divides it among the atoms, and another division would give other shares.", "zero_of_the_shifts": "The blank only adds HfO₂ to HfO₂, which should shift nothing, yet its vacuum step lies 0.26 ± 0.05 V from that of the stack with no layer, for an unknown cause. So the zero of these shifts is unsure by about that much, and those from the blank were mostly more negative than the measured ones.", "threshold_shift_of_all_cells_V": {"mean": -0.825, "standard_error": 0.069, "cells": 127, "mean_from_the_stack_with_no_layer": -0.556}, "r2SCAN": {"vacuum_step_hafnia_less_silica_eV": -0.621, "slab_gap_eV": 3.755, "highest_filled_state_shares": {"O": 0.95, "Si": 0.0, "Hf": 0.05, "Tl": 0.0, "La": 0.0}, "lowest_empty_state_shares": {"O": 0.45, "Si": 0.0, "Hf": 0.49, "Tl": 0.01, "La": 0.04}, "threshold_shift_V": -1.204, "largest_force_left_eV_per_angstrom": 0.185, "dopants": {"La": {"effective_coordination_number": 5.39, "oxygen_bond_angstrom": 2.441, "share_of_its_oxygens_on_Si": 0.58, "share_of_its_oxygens_on_Hf": 0.46}, "Tl": {"effective_coordination_number": 7.06, "oxygen_bond_angstrom": 2.955, "share_of_its_oxygens_on_Si": 0.5, "share_of_its_oxygens_on_Hf": 0.56}}, "Si_O_Si_bridges": 42, "oxygens_on_one_Si": 12, "O_O_bonds": 0}, "structure_from_the_learned_potentials": {"cell_angstrom": [10.5, 10.5, 29.0], "elements": "O Si O O O O O O Si Si O O O Si O O O Si O O Si O O O Si Si O Si Si Si Si O O O O O O Si Si O Si O Si O O O O O Si Si O O O Si O O O Si O O Si O Si O O Si Si O O O O O Hf O O O Hf O O O O O O O O O Hf O Hf O O O O O O O Hf O O O O O Hf O Hf O O O Hf O Hf Hf Hf O O O Hf O Hf Hf O O O Hf Hf O Hf O Hf O O Hf O O O Hf O Hf Hf Hf O Hf O O O Tl La O La La La O O La O O O O O Tl O La", "tags": "110000110001111101010001101100011000100010010101110001001001010101101000212111222211222212122122111221111212222212121111211221222122111112122111111111111111111111", "positions_angstrom": [[9.207, 4.308, 12.189], [0.743, 1.242, 9.185], [7.84, 9.416, 5.522], [8.157, 5.403, 7.312], [1.144, 0.239, 5.769], [3.814, 4.537, 5.51], [6.907, 8.32, 9.765], [7.019, 0.763, 9.427], [5.002, 1.686, 6.044], [2.759, 5.348, 6.472], [5.724, 2.92, 5.299], [5.615, 9.758, 13.23], [5.088, 9.947, 10.412], [4.833, 9.318, 11.918], [7.395, 6.202, 11.366], [5.217, 7.681, 11.694], [7.448, 3.324, 8.82], [8.909, 5.528, 11.214], [1.737, 1.59, 7.891], [3.21, 9.521, 12.116], [8.158, 5.497, 5.684], [0.932, 2.723, 5.571], [3.029, 6.828, 5.891], [9.179, 5.124, 9.664], [9.808, 8.381, 11.586], [9.995, 9.21, 8.574], [9.767, 8.582, 10.001], [6.46, 2.43, 14.254], [6.322, 9.556, 6.088], [4.019, 7.942, 6.506], [8.679, 4.283, 8.362], [5.484, 5.897, 9.767], [9.847, 6.761, 11.785], [1.177, 5.092, 6.371], [6.14, 9.698, 7.706], [0.122, 8.522, 5.526], [1.202, 0.743, 12.991], [4.744, 5.787, 8.368], [5.435, 4.437, 5.753], [9.903, 0.354, 8.624], [6.26, 7.066, 10.587], [5.652, 0.36, 5.428], [0.051, 3.935, 6.149], [5.348, 2.652, 10.18], [9.838, 3.474, 7.544], [4.833, 4.439, 12.144], [8.956, 8.503, 7.562], [1.517, 0.238, 10.316], [1.752, 10.192, 11.816], [6.279, 2.189, 8.955], [4.578, 7.365, 7.943], [5.369, 8.294, 5.674], [9.338, 4.465, 5.195], [1.068, 0.371, 14.699], [8.583, 6.984, 5.284], [2.973, 9.179, 6.416], [0.334, 2.495, 10.088], [1.333, 9.26, 6.373], [5.412, 1.902, 7.59], [7.412, 1.217, 14.855], [9.041, 8.372, 5.94], [10.02, 0.269, 15.14], [1.845, 1.586, 6.271], [1.176, 5.163, 13.319], [5.596, 4.886, 7.315], [4.814, 2.892, 11.73], [6.285, 9.781, 9.308], [3.397, 1.702, 5.862], [0.828, 8.833, 12.062], [3.217, 5.222, 8.055], [0.969, 8.95, 7.929], [6.674, 5.241, 5.054], [6.4, 7.747, 23.519], [4.978, 7.674, 18.538], [10.356, 6.009, 23.893], [10.081, 3.031, 15.429], [4.738, 7.126, 16.471], [3.648, 2.515, 20.252], [2.298, 9.505, 23.94], [5.103, 9.496, 23.889], [2.617, 4.249, 22.116], [10.397, 4.26, 21.929], [4.722, 1.448, 17.765], [10.291, 2.922, 17.998], [2.299, 5.999, 23.934], [7.873, 0.75, 22.128], [6.399, 0.748, 23.516], [7.545, 9.501, 23.946], [1.318, 3.137, 16.727], [10.404, 0.752, 21.932], [2.073, 9.61, 14.842], [10.349, 2.512, 23.883], [2.622, 0.75, 22.125], [1.214, 4.965, 16.141], [5.154, 7.742, 21.931], [7.875, 7.754, 22.135], [3.385, 4.319, 19.51], [1.441, 4.745, 19.352], [4.02, 7.038, 14.616], [5.146, 4.246, 21.923], [2.293, 2.504, 23.935], [2.853, 6.966, 17.29], [10.072, 0.862, 19.541], [5.715, 8.824, 16.02], [5.438, 3.421, 17.123], [10.405, 7.766, 21.94], [7.768, 6.849, 14.351], [7.869, 4.256, 22.123], [3.737, 5.999, 22.406], [7.54, 2.501, 23.934], [8.987, 6.004, 22.419], [1.149, 4.253, 23.512], [2.957, 8.127, 19.042], [5.152, 0.743, 21.928], [5.412, 4.771, 18.92], [5.102, 5.992, 23.885], [0.828, 6.638, 17.104], [9.272, 9.565, 20.222], [9.458, 7.593, 19.65], [5.844, 6.552, 19.836], [5.098, 2.5, 23.882], [9.754, 5.993, 18.14], [3.625, 9.582, 20.282], [1.155, 7.754, 23.523], [1.15, 0.753, 23.517], [7.317, 2.882, 17.161], [3.738, 9.5, 22.411], [7.545, 5.998, 23.944], [8.982, 2.505, 22.409], [9.023, 0.517, 17.885], [10.355, 9.512, 23.904], [3.733, 2.5, 22.405], [3.698, 6.258, 20.244], [9.238, 2.533, 20.278], [3.22, 3.61, 17.614], [3.407, 0.766, 19.166], [7.27, 3.822, 14.269], [6.395, 4.249, 23.511], [8.805, 1.799, 16.35], [8.991, 9.505, 22.423], [2.623, 7.752, 22.128], [10.071, 4.301, 19.578], [5.511, 5.317, 16.23], [1.464, 1.012, 19.006], [3.328, 2.309, 11.875], [8.503, 1.515, 11.621], [1.915, 7.27, 13.806], [0.901, 7.944, 18.863], [9.488, 5.154, 14.487], [1.29, 3.256, 12.117], [4.186, 0.106, 15.731], [0.156, 7.306, 15.413], [7.479, 7.556, 19.269], [7.695, 9.124, 14.479], [9.015, 5.821, 20.42], [5.923, 2.105, 12.727], [8.705, 9.183, 12.381], [1.893, 1.58, 15.507], [5.151, 2.509, 15.258], [6.714, 10.206, 19.261], [3.213, 9.681, 17.772], [5.869, 5.702, 13.687]]}, "structure_after_r2SCAN": {"cell_angstrom": [10.5, 10.5, 29.0], "elements": "O Si O O O O O O Si Si O O O Si O O O Si O O Si O O O Si Si O Si Si Si Si O O O O O O Si Si O Si O Si O O O O O Si Si O O O Si O O O Si O O Si O Si O O Si Si O O O O O Hf O O O Hf O O O O O O O O O Hf O Hf O O O O O O O Hf O O O O O Hf O Hf O O O Hf O Hf Hf Hf O O O Hf O Hf Hf O O O Hf Hf O Hf O Hf O O Hf O O O Hf O Hf Hf Hf O Hf O O O Tl La O La La La O O La O O O O O Tl O La", "tags": "110000110001111101010001101100011000100010010101110001001001010101101000212111222211222212122122111221111212222212121111211221222122111112122111111111111111111111", "positions_angstrom": [[9.132, 4.206, 12.073], [0.77, 1.196, 9.181], [7.84, 9.416, 5.522], [8.157, 5.403, 7.312], [1.144, 0.239, 5.769], [3.814, 4.537, 5.51], [6.936, 8.278, 9.691], [7.039, 0.746, 9.414], [5.002, 1.686, 6.044], [2.759, 5.348, 6.472], [5.724, 2.92, 5.299], [5.426, 9.723, 13.248], [5.128, 9.888, 10.41], [4.796, 9.218, 11.883], [7.424, 6.108, 11.244], [5.314, 7.627, 11.683], [7.448, 3.324, 8.82], [8.952, 5.474, 11.149], [1.737, 1.59, 7.891], [3.153, 9.207, 11.939], [8.158, 5.497, 5.684], [0.932, 2.723, 5.571], [3.029, 6.828, 5.891], [9.263, 5.13, 9.602], [9.78, 8.318, 11.542], [9.995, 9.21, 8.574], [9.724, 8.526, 9.962], [6.471, 2.132, 14.051], [6.322, 9.556, 6.088], [4.019, 7.942, 6.506], [8.679, 4.283, 8.362], [5.43, 5.879, 9.794], [9.883, 6.692, 11.747], [1.177, 5.092, 6.371], [6.14, 9.698, 7.706], [0.122, 8.522, 5.526], [1.212, 0.636, 12.889], [4.744, 5.787, 8.368], [5.435, 4.437, 5.753], [9.903, 0.354, 8.624], [6.312, 7.044, 10.536], [5.652, 0.36, 5.428], [0.051, 3.935, 6.149], [5.276, 2.613, 10.084], [9.838, 3.474, 7.544], [4.183, 3.902, 12.125], [8.956, 8.503, 7.562], [1.517, 0.094, 10.195], [1.807, 10.118, 11.709], [6.299, 2.159, 8.938], [4.578, 7.365, 7.943], [5.369, 8.294, 5.674], [9.338, 4.465, 5.195], [1.056, 0.162, 14.545], [8.583, 6.984, 5.284], [2.973, 9.179, 6.416], [0.452, 2.439, 10.126], [1.333, 9.26, 6.373], [5.412, 1.902, 7.59], [7.409, 0.915, 14.617], [9.041, 8.372, 5.94], [10.023, -0.005, 14.994], [1.845, 1.586, 6.271], [1.206, 4.992, 13.139], [5.596, 4.886, 7.315], [4.695, 2.445, 11.608], [6.316, 9.761, 9.305], [3.397, 1.702, 5.862], [0.772, 8.816, 11.992], [3.217, 5.222, 8.055], [0.969, 8.95, 7.929], [6.674, 5.241, 5.054], [6.229, 7.371, 23.16], [4.857, 7.304, 18.227], [10.185, 5.632, 23.533], [10.09, 2.729, 15.129], [4.673, 6.828, 16.151], [3.509, 2.149, 19.919], [2.127, 9.128, 23.58], [4.932, 9.12, 23.53], [2.445, 3.873, 21.756], [10.226, 3.884, 21.57], [4.651, 1.155, 17.481], [10.087, 2.574, 17.652], [2.127, 5.622, 23.574], [7.701, 0.374, 21.769], [6.227, 0.371, 23.156], [7.373, 9.125, 23.586], [1.236, 2.886, 16.545], [10.232, 0.375, 21.573], [2.049, 9.381, 14.618], [10.177, 2.136, 23.524], [2.451, 0.373, 21.765], [1.075, 4.706, 15.928], [4.982, 7.365, 21.572], [7.704, 7.378, 21.776], [3.292, 3.956, 19.192], [1.31, 4.188, 18.952], [4.042, 6.787, 14.266], [4.975, 3.87, 21.564], [2.121, 2.127, 23.575], [2.743, 6.721, 16.868], [9.953, 0.477, 19.231], [5.716, 8.526, 15.853], [5.379, 3.118, 16.846], [10.234, 7.389, 21.58], [7.56, 6.532, 14.158], [7.698, 3.879, 21.763], [3.565, 5.622, 22.047], [7.368, 2.124, 23.575], [8.816, 5.628, 22.06], [0.978, 3.877, 23.153], [2.861, 7.788, 18.696], [4.98, 0.367, 21.569], [5.343, 4.432, 18.631], [4.93, 5.616, 23.525], [0.713, 6.43, 16.772], [9.13, 9.184, 19.88], [9.342, 7.219, 19.32], [5.74, 6.214, 19.532], [4.926, 2.123, 23.522], [9.679, 5.677, 17.815], [3.455, 9.232, 19.947], [0.983, 7.378, 23.163], [0.978, 0.377, 23.158], [7.254, 2.588, 16.879], [3.567, 9.124, 22.052], [7.373, 5.621, 23.584], [8.811, 2.128, 22.05], [8.884, 0.151, 17.586], [10.183, 9.136, 23.544], [3.562, 2.124, 22.046], [3.531, 5.899, 19.885], [9.092, 2.152, 19.934], [3.188, 3.334, 17.289], [3.284, 0.415, 18.818], [7.256, 3.539, 14.1], [6.223, 3.872, 23.152], [8.796, 1.52, 16.106], [8.82, 9.128, 22.064], [2.452, 7.376, 21.768], [9.914, 3.916, 19.249], [5.398, 5.006, 15.907], [1.334, 0.716, 18.651], [3.412, 1.485, 11.73], [8.733, 1.487, 11.653], [1.879, 7.112, 13.531], [0.802, 7.618, 18.555], [9.429, 4.879, 14.338], [1.672, 3.13, 12.064], [4.187, -0.16, 15.416], [-0.011, 7.095, 15.106], [7.365, 7.17, 18.889], [7.699, 8.767, 14.438], [8.857, 5.439, 20.063], [6.002, 1.934, 12.484], [8.598, 9.014, 12.318], [1.898, 1.337, 15.37], [5.114, 2.214, 14.97], [6.602, 9.802, 18.726], [3.141, 9.36, 17.453], [5.761, 5.3, 13.42]]}, "run_times": ["melt and quench of 2 cells with the learned potential PET-MAD, 64 runs (162 atoms): 4,202 to 8,250 s each on 4 vCPUs (AMD EPYC).", "r²SCAN relaxation, 127 runs (162 atoms): 141 to 1,299 s each on 16 vCPUs (AMD EPYC, Intel Xeon).", "HSE06 single point, 4 runs (162 atoms): 503 to 770 s each on 16 vCPUs (AMD EPYC, Intel Xeon)."]}